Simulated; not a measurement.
{"formula": "Sc2Mg5Zr", "space_group": "Amm2", "property": "magnetic ordering temperature, exchange couplings and magnons", "method": {"name": "r²SCAN linear response, with a classical Monte Carlo", "program": "The DFT code and UppASD 6.0.2"}, "notes": ["The spins are turned slightly, with all the electrons free to relax, and the energy is mapped on E = −Σ J e·e over pairs of unit vectors, so a positive J favours parallel spins.", "The model leaves out anisotropy, which can hold a collinear order against a small gain.", "The Curie–Weiss temperature is much rougher than an ordering temperature, and can have the wrong sign where couplings compete.", "A coupling's neighbours are the number of such pairs that an atom of its first site has, on average.", "An element's sites are numbered as they come in the structure."], "caution": "The crystal's structure or ground state is in some doubt; see the notes after the results.", "structure": {"cell": {"a": 4.94, "b": 7.364, "c": 9.942}, "sites": [["Sc", "2a", 0, 0, 0], ["Sc", "2b", 0.5, 0, 0.2688], ["Mg", "2a", 0, 0, 0.5178], ["Mg", "4d", 0, 0.2427, 0.2582], ["Mg", "4e", 0.5, 0.2467, 0.0122], ["Zr", "2b", 0.5, 0, 0.7573]], "relaxed_in": "r²SCAN", "starting_structure": "a calculated one from the Open Quantum Materials Database"}, "values": {"neel_temperature_K": 38, "mean_field_temperature_K": 99, "curie_weiss_temperature_K": 49, "model_keeps_the_order": false, "magnon_bandwidth_meV": null, "mean_spins_with_what_they_induce_μB": {"Sc1": 0.54, "Zr": 0.54}, "chief_couplings": [{"pair": "Sc1–Zr", "distance_Å": 3.45, "neighbours": 2, "spins": "parallel", "J_meV": 10.3}, {"pair": "Sc1–Zr", "distance_Å": 5.12, "neighbours": 4, "spins": "opposed", "J_meV": -2.6}, {"pair": "Sc1–Zr", "distance_Å": 7.79, "neighbours": 2, "spins": "parallel", "J_meV": 1.3}, {"pair": "Sc1–Zr", "distance_Å": 8.61, "neighbours": 4, "spins": "opposed", "J_meV": 0.8}, {"pair": "Zr–Zr", "distance_Å": 4.94, "neighbours": 2, "spins": "parallel", "J_meV": -3.1}, {"pair": "Zr–Zr", "distance_Å": 6.19, "neighbours": 4, "spins": "opposed", "J_meV": -1.8}, {"pair": "Zr–Zr", "distance_Å": 7.36, "neighbours": 2, "spins": "parallel", "J_meV": 0.8}]}, "ground_state": {"method": "r²SCAN", "program": "dft", "energy_above_hull_meV_per_atom": 47, "magnetic_order": "antiferromagnetic", "kind_of_order_is_decided_in_this_method": false}, "notes_on_the_results": {"notes": ["In this calculation it is a metal.", "All of one atom's couplings add up to: Sc1 +24.4, Zr +26.8 meV. In such a sum each counts as positive where it favours this order. The model fades them out between 12 and 24 Å, and each sum is of the faded ones, though the chief couplings are given whole. In the model, parallel spins lie 6.4 meV per spin above this order, with the structure held.", "Cooled in UppASD, the model ends in a spiral or canted state, 0.05 meV per spin below this order. That gain is 0.4% of the cooled state's energy. In that state the Sc1–Zr pairs at 5.12 Å that are opposed in this order have a mean cosine of −0.87, and the Sc1–Zr pairs at 8.13 Å that are parallel in this order have a mean cosine of +0.50.", "In a classical Monte Carlo (UppASD) the cooled state orders at 38 K, against 99 K in mean field. That state isn't the collinear order that was calculated, but is nearly level with it and has no net moment either, so its temperatures are taken for the crystal's. Moments this small change their size as they turn, which the model leaves out, so the temperatures may be wrong by a factor of two or more. Couplings that oppose this order cancel 44% of those that favour it. The Monte Carlo's figure is sensitive to errors in that share.", "The response is on a k-mesh of 256 points, with a smearing of 0.1 eV.", "A metal's distant couplings converge slowly. In our test on 142 metals of up to 16 atoms, by the force theorem, a k-mesh 1.5 times as fine, with the couplings faded out by 36 Å, changed the mean-field temperature by a median 1%. It changed those stiffnesses and magnon speeds that we would give as values by a median 3%, and one in ten by over 14%, and it reversed the order's stability against small turns in 9 of the metals.", "The remaining notes are on the crystal's structure and ground state.", "The magnetic order is undecided, since the lowest states are too close to rank with confidence. DFT often gives a metal weak moments that the real one lacks, so this one's may not be real."]}, "run_times": {"this_property": ["r²SCAN single point (16 atoms, 54 k-points, spin-polarised, light settings): 17 s on 4 vCPUs (AMD EPYC).", "r²SCAN single point with exchange couplings (16 atoms, 256 k-points, spin-polarised): 17 min on 60 vCPUs (Intel Xeon).", "UppASD, classical Heisenberg Monte Carlo temperature scan with the model's ground state (4 spins and 1,280 couplings per cell, supercells of some thousands of spins): 5.3 min on 2 vCPUs (AMD EPYC).", "Together these used 17 vCPU-hours."]}}